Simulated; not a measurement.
{"formula": "FeSnF6", "space_group": "P-1", "property": "altermagnetism and spin splitting", "method": {"name": "r²SCAN+U (U = 2.5 eV on Fe)", "program": "dft", "known_error": "Its classing of a given order agreed with a second analysis for all 137 antiferromagnets in our tests, so it is as sure as the calculated order and structure."}, "notes": ["These values belong to the calculated collinear order, which may well not be the real one, and another order would have others.", "The values leave out spin–orbit coupling.", "The remaining notes are on the crystal's structure and ground state.", "In our tests on five chlorides and bromides, the gap in r²SCAN with a U was up to 1.5 eV too narrow. We have tested no fluoride, whose gap may be several eV too narrow.", "r²SCAN+U can choose the wrong magnetic order, or give one to a crystal that really has none.", "With a U, an order of the d orbitals can distort a crystal far more than it really does."], "values": {"is_altermagnet": false, "largest_spin_moment_within_a_sphere_μB": 3.49}, "structure": {"cell": {"a": 5.111, "b": 5.171, "c": 5.579, "alpha": 63.43, "beta": 63.11, "gamma": 60.93}, "sites": [["Fe", "1a", 0, 0, 0], ["Sn", "1h", 0.5, 0.5, 0.5], ["F", "2i", 0.1247, 0.3868, 0.7454], ["F", "2i", 0.2512, 0.8671, 0.2604], ["F", "2i", 0.3928, 0.7468, 0.7381]], "relaxed_in": "r²SCAN+U (U = 2.5 eV on Fe)", "starting_structure": "a calculated one from the Materials Project"}, "ground_state": {"method": "r²SCAN+U", "program": "dft", "energy_above_hull_meV_per_atom": 0, "magnetic_order": "antiferromagnetic"}, "notes_on_the_results": {"notes": ["In the calculated order, spins are opposed in all of the Fe–Fe pairs at 5.11 Å and in half at 5.17 Å. The real crystal's pattern can be another.", "It isn't an altermagnet, since a translation takes one spin's atoms to the other's, which makes the two spins' bands the same at every k-point. None of the orders that were searched is one.", "The remaining notes are on the crystal's structure and ground state.", "The crystal's relaxation began in space group R-3 with 8 atoms in the primitive cell, and didn't keep that symmetry."]}}